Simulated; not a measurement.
{"formula": "Tl2Ta2O7", "space_group": "Fd-3m", "property": "orbital make-up of the electronic states", "method": {"name": "r²SCAN, with Löwdin's projections of the states", "program": "our DFT code", "known_error": "In our tests on 61 crystals, our DFT code and VASP agreed within 0.05 eV on a centre and 1 point on a share nine times in ten, but another choice of orbitals often changes a share by 10 to 60% of itself, and typically moves a centre by 0.1 eV, or by 0.3 for an early metal's d and 0.7 for a metal's p."}, "notes": ["Our DFT code projects the states on free atoms' orbitals, made orthogonal by Löwdin's method, and our own script averages over energy, so counts and shares are approximate.", "A shell's centre is the mean energy of the middle 80% of its filled states, over all its element's atoms, and its marks are the means around their 10% and 90% points. Its count includes its share of the bonds, so a formally empty shell has one too.", "What a shell has below the lowest energy that is counted, as in the 2s bands of N, O and F, is left out, so its count can be short.", "Energies are from the Fermi level, and states are counted down to −12 eV, or −17 for Tl 6s. A shell may have gaps between its marks, so its centre is a mean and needn't be a level. Weight in a distant band can pull a mark far out, and the centre too.", "Densities of states are of both spins, and are converged to about 5%, except beside narrow peaks and in dips. Those at the Fermi level are averaged over about 0.1 eV, so beside a steep edge they take in its tail.", "The rest of the states lies in shells that aren't named, such as most elements' outer s, or in no orbital, as between the atoms. Most metals' empty p shells aren't projected on, so their neighbours' counts and shares take in part of that weight.", "These states are calculated without spin–orbit coupling, which would split Ta 5d and Tl 6p."], "caution": "Some of these results are doubtful; see the notes after them.", "values": {"filled_shells": {"Tl 6s": {"electrons_per_atom": 1.3, "centre_eV": -4.94, "lower_mark_eV": -7.5, "upper_mark_eV": -0.7}, "Tl 6p": {"electrons_per_atom": 0.6, "centre_eV": -4.89, "lower_mark_eV": -7.0, "upper_mark_eV": -2.1}, "Ta 5d": {"electrons_per_atom": 2.3, "centre_eV": -5.83, "lower_mark_eV": -7.4, "upper_mark_eV": -3.5}, "O 2p": {"electrons_per_atom": 4.9, "centre_eV": -4.5, "lower_mark_eV": -7.0, "upper_mark_eV": -2.8}}, "states_at_the_fermi_level_per_eV_per_atom": 0.038, "mean_states_per_eV_per_atom_in_ranges_from_the_fermi_level": {"−1.5 to 0 eV": 0.1, "−0.3 to 0 eV": 0.024, "0 to 0.3 eV": 0.61, "0 to 1.5 eV": 0.12}, "shares_at_the_fermi_level_percent": {"Tl 6s": 49, "O 2p": 43, "Ta 5d": 5, "the rest": 3}, "states_at_the_fermi_level_per_eV_per_atom_of_its_element": {"Tl 6s": 0.1, "Tl 6p": 0.001, "Ta 5d": 0.01, "O 2p": 0.025}}, "structure": {"origin_choice": 2, "cell": {"a": 10.624}, "sites": [["Tl", "16c", 0, 0, 0], ["Ta", "16d", 0.5, 0.5, 0.5], ["O", "8a", 0.125, 0.125, 0.125], ["O", "48f", 0.4384, 0.125, 0.125]], "relaxed_in": "r²SCAN", "starting_structure": "a calculated one from the Alexandria database"}, "ground_state": {"method": "r²SCAN", "program": "our DFT code", "energy_above_hull_meV_per_atom": 48, "magnetic_order": "none"}, "notes_on_the_results": {"notes": ["Averaged over about 0.1 eV, the curve that gives the ranges' means has 0.108 at its own Fermi level, so the figures at the Fermi level depend much on how the states are smeared and sampled.", "Within 1.5 eV of the Fermi level the density of states, per eV and atom and averaged over about 0.1 eV, is highest (0.87) at +0.15 eV. It stays above half of that from +0.08 to +0.28 eV. Within 1.5 eV of the Fermi level it is lowest (0.000) at +1.10 eV.", "The remaining notes are on the crystal's structure and ground state.", "The ground state's bands, in r²SCAN, touch or overlap only slightly, and that functional can close a real gap.", "Spin–orbit coupling takes the ground state's density of states at the Fermi level from 0.04 to 0.01 per eV per atom."]}, "run_times": {"this_property": ["Our DFT code, r²SCAN single point with density of states (22 atoms, 6×6×6 k-mesh, 11×11×11 k-mesh for the density of states): 25 s on 16 vCPUs (Intel Xeon)."]}}